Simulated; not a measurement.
{"formula": "FeNiCu", "space_group": "Imm2", "property": "magnetic ground state among collinear orders", "method": {"name": "r²SCAN", "program": "dft", "known_error": "On metals of V to Ni other than oxides and halides in our tests, it told rightly whether a magnet has a net moment or is an antiferromagnet in 82 of 96, made strong magnets' net moments 14% too large on average, and gave moments to 13 of 22 that have no magnetic order. Its competing phases and elements may have used any of our builds. Put on one zero, their energies agreed within 0.13 meV per atom in nine of ten, but about one magnetic run in fifty ended in another state."}, "notes": ["The moments are spins alone, and a site's is that within a sphere whose radius is about 0.4 of its atom's shortest bond.", "Moments that are too large can reverse the polarisation's sign, as they do in iron.", "r²SCAN puts the magnetic metals Cr, Fe and Co too low in energy beside many of their compounds, so one that has been made can seem unstable, most of all where that element is among its competing phases.", "In our tests r²SCAN made most magnetic metals' net moments too large, a few by over half. A weak moment can be several times too large, and even a large one may not be real."], "caution": "Some of these results are doubtful; see the notes after them.", "values": {"magnetic_order": "ferromagnetic", "kind_of_order_is_decided_in_this_method": true, "net_moment_μB_per_formula_unit": 3.6, "magnetisation_T": 1.24, "site_moments_μB": {"Fe": 3.04, "Ni": 0.68, "Cu": 0.07}, "spin_polarisation_at_fermi_level_percent": -41, "list_of_orders": [{"order": "parallel spins", "energy_meV_per_magnetic_atom": 0}, {"order": "spins opposed in none of the Fe–Fe pairs at 2.53 Å, none at 3.54 Å and 1/3 at 4.36 Å", "energy_meV_per_magnetic_atom": 41}, {"order": "spins opposed in none of the Fe–Fe pairs at 2.53 Å, none at 3.54 Å and 2/3 at 4.36 Å", "energy_meV_per_magnetic_atom": 88}, {"order": "spins opposed in half of the Fe–Fe pairs at 2.53 Å, none at 3.54 Å and 1/3 at 4.36 Å", "energy_meV_per_magnetic_atom": 91}, {"order": "spins opposed in all of the Fe–Fe pairs at 2.53 Å, all at 3.54 Å and 1/3 at 4.36 Å", "energy_meV_per_magnetic_atom": 170}]}, "structure": {"cell": {"a": 2.523, "b": 3.546, "c": 7.561}, "sites": [["Fe", "2a", 0, 0, 0], ["Ni", "2a", 0, 0, 0.3362], ["Cu", "2a", 0, 0, 0.6709]], "relaxed_in": "r²SCAN", "starting_structure": "a calculated one from the Alexandria database"}, "ground_state": {"method": "r²SCAN", "program": "dft", "energy_above_hull_meV_per_atom": 69}, "notes_on_the_results": {"notes": ["By their coarse meshes of k-points, the list's energies can be several meV off.", "The polarisation is averaged over about 0.1 eV, and is negative since it favours the minority spin.", "This is the lowest state found from 11 collinear starts. The list's distances and energies, per Fe or Ni atom, are from rougher runs with fewer k-points, on the structure relaxed from parallel spins. With the two compared states relaxed and with the full k-points, the best other state of short period (spins opposed in none of the pairs at 2.53 Å, none at 3.54 Å and 2/3 at 4.36 Å) lies 83 meV per Fe or Ni atom higher. An order that turns over less often, as with two layers up and two down, or unevenly, as with one spin in four, lies closer to parallel spins, at +41 meV per Fe or Ni atom in the rougher runs, but isn't counted as the best other state. The list leaves out further states, from +130 up."]}}